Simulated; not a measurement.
{"material": "amorphous Ge₂₀Si₉S₇₁", "family": "chalcogenide glasses", "design": {"Ge": 20, "As": 0, "Sb": 0, "Si": 9, "Ga": 0, "chalcogens": {"S": 100}}, "nominal_atomic_percent": {"Ge": 20, "Si": 9, "S": 71.0}, "method": "A learned potential (a NEP fitted to r²SCAN-D3) cooled 16 melts of about 400 atoms from 1400 K at 0.5 K/ps in LAMMPS. The melts were cooled under 0.1 GPa, which was then released. The densities and neighbours are the potential's, at 300 K, over the 16 that stayed amorphous. The mean coordination counts an atom's neighbours, which lie within 1.18 times the sum of the covalent radii. The neighbours are counted in the same way. The rest are means over small cells, which the potential quenched faster. r²SCAN-D3 in the DFT code relaxed the atoms without spin, in a cell whose volume the potential had set, and HSE06 was run on the result. A gap lies between a cell's highest filled and lowest empty levels at Γ. The gap without tail states leaves about four orbitals per hundred atoms out of each band. The formation energy is from the elements' crystals, with no correction. The quench is many orders of magnitude faster than any real melt's, and the glass has no hydrogen or pores, so a deposited film may be denser or lighter. This composition may crystallise or unmix when it is really melted. In tests r²SCAN-D3 lowered the potential's resting cells by 20 to 75 meV/atom, so the potential's structures are approximate.", "check_against_measurements": {"summary": "This method's density was compared with 44 bulk chalcogenide glasses. It was 5% low on average and 12% low at worst, and a change between any two was off by 4.4% (root mean square). Between like glasses of one series it did no better than keeping the volume of an atom constant. The error follows the composition, for a reason that is unchecked. Ge–As–Se glasses with at most 25% Ge and at least 60% Se were 6 to 10% too light and GeS₂ 12%, while selenides with 33 to 40% Ge were within 2%, glasses with Ga within about 3%, and tellurides 0 to 5% too light. The number density is the same quantity over the known mean mass, so it has the same errors. No deposited film was compared, and nor was any gap, formation energy or coordination number.", "properties": {"density": {"bar": "met", "least_change_taken_as_resolved": "13%"}, "number density": {"bar": "met", "least_change_taken_as_resolved": "13%"}}}, "density_g_per_cm3": {"mean": 2.089, "standard_error": 0.012}, "atoms_per_nm3": {"mean": 31.592, "standard_error": 0.186}, "mean_coordination": {"mean": 2.59, "standard_error": 0.003}, "formation_energy_ev_per_atom": {"mean": -0.327, "standard_error": 0.003}, "r2scan_gap_ev": {"mean": 1.205, "standard_error": 0.324}, "r2scan_gap_without_tail_states_ev": {"mean": 2.453, "standard_error": 0.058}, "hse06_gap_ev": {"mean": 1.75, "standard_error": 0.419}, "hse06_gap_without_tail_states_ev": {"mean": 3.187, "standard_error": 0.058}, "each_glass_density_g_per_cm3": [2.044, 2.084, 2.05, 2.019, 2.078, 2.08, 2.034, 2.096, 2.092, 2.065, 2.183, 2.103, 2.135, 2.159, 2.037, 2.161], "neighbours": {"Ge": {"Ge": {"number": 0.031, "distance_angstrom": 2.766}, "Si": {"number": 0.013, "distance_angstrom": 2.703}, "S": {"number": 3.994, "distance_angstrom": 2.242}}, "Si": {"Ge": {"number": 0.03, "distance_angstrom": 2.703}, "Si": {"number": 0.024, "distance_angstrom": 2.598}, "S": {"number": 4.0, "distance_angstrom": 2.138}}, "S": {"Ge": {"number": 1.125, "distance_angstrom": 2.242}, "Si": {"number": 0.507, "distance_angstrom": 2.138}, "S": {"number": 0.364, "distance_angstrom": 2.059}}}, "small_cells": {"asked": 6, "relaxed": 6, "with_hse06": 6, "whose_relaxation_ended_early": 0, "with_crystalline_order": 0}, "run_times": ["a learned potential's quench at 0.5 K/ps in LAMMPS, 4 melts to a run, 4 runs (400 atoms): 6,517 to 7,037 s each on 4 vCPUs (AMD EPYC).", "a learned potential's quench of 6 small cells in LAMMPS (80 atoms): 290 s on 4 vCPUs (AMD EPYC).", "r²SCAN-D3 relaxation, 6 runs (79 to 82 atoms): 73 to 349 s each on 16 vCPUs (AMD EPYC, Intel Xeon).", "r²SCAN-D3 single point, 6 runs (79 to 82 atoms): 10 to 14 s each on 16 vCPUs (AMD EPYC).", "HSE06 single point (80 atoms): 345 s on 16 vCPUs (AMD EPYC).", "HSE06 single point, 5 runs (79 to 82 atoms): 28 to 53 s each on 16 vCPUs (AMD EPYC, Intel Xeon)."]}